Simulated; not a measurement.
{"formula": "KFe2As2", "space_group": "I4/mmm", "property": "band gap and magnetic moments under pressure", "method": {"name": "r²SCAN, from cells of slightly less and more volume with the shape and atoms relaxed, at 0 K", "program": "dft", "known_error": "In our tests of r²SCAN on nine mostly stiff crystals without moments, the gap's dE/d ln V was on average 1.0 eV from the measured one and its dE/dP 7 meV per GPa, though a soft crystal's error per GPa can be many times that, and those tests say nothing of a magnet's slopes."}, "notes": ["The remaining notes are on the crystal's structure and ground state.", "In square sheets of Fe in tetrahedra, r²SCAN gives moments that are too large, and often a gap. Real crystals with such sheets are mostly metals, with smaller moments or, as in FeSe and LiFeAs, no magnetic order.", "r²SCAN can choose the wrong magnetic order, or give one to a crystal that really has none."], "caution": "The crystal's structure or ground state is in some doubt; see the notes after the results.", "values": {"gap_slope_with_pressure_meV_per_GPa": -50.0, "gap_slope_with_log_volume_eV": 1.76, "least_direct_gap_slope_with_log_volume_eV": 1.27, "log_moment_slope_with_log_volume": 0.37, "hydrostatic_bulk_modulus_GPa": 35.2}, "measured": ["The measured bulk modulus is 40 GPa, at room temperature, by x-ray diffraction under pressure, on a powder (Tafti et al., arXiv:1403.0110, 2014).", "A bulk modulus that is fitted to volumes under pressure depends on how fast the fit lets it rise with pressure, and can be off by several per cent. At room temperature it also tends to lie below its value at 0 K.", "Measured: bulk modulus 40 GPa (tetragonal ThCr2Si2-type, powder, 300 K, high-pressure synchrotron XRD)."], "structure": {"cell": {"a": 3.928, "c": 14.02}, "sites": [["K", "2a", 0, 0, 0], ["Fe", "4d", 0, 0.5, 0.25], ["As", "4e", 0, 0, 0.3516]], "relaxed_in": "r²SCAN", "starting_structure": "a calculated one from the Materials Project"}, "ground_state": {"method": "r²SCAN", "program": "dft", "energy_above_hull_meV_per_atom": 0, "band_gap_eV": 0.12, "magnetic_order": "antiferromagnetic"}, "notes_on_the_results": {"notes": ["With 1% less and more volume (steps of 0.01 in ln V), and the shape and atoms relaxed, in the same magnetic order, the pressure changes by +0.36 and −0.34 GPa, which is a bulk modulus of 35.2 GPa. Each 1% of volume changes a by 0.26% and c by 0.49%.", "The r²SCAN gap changes by −18 meV when squeezed and by +17 meV when stretched, so dE/d ln V is 1.76 eV and dE/dP is −50.0 meV per GPa.", "The least direct gap changes by −13 meV when squeezed and by +13 meV when stretched, so its dE/d ln V is 1.27 eV and its dE/dP is −36.2 meV per GPa.", "The integral of the spin density's size, which is 1.31 μB per atom, changes by −0.38% when squeezed and by +0.36% when stretched, so d ln m/d ln V is 0.37.", "The remaining notes are on the crystal's structure and ground state.", "In its magnetic order, a distortion strains the crystal by up to 1.7% and shifts atoms by up to 0.06 Å, which is averaged out in the structure that is given."]}, "run_times": {"this_property": ["r²SCAN relaxation in a fixed cell, 6 runs (20 atoms, 120 k-points, spin-polarised): from 22 s (1 step) to 50 s (4 steps) on 16 vCPUs (AMD EPYC), summing to 3.7 min.", "r²SCAN single point with band energies, 3 runs (20 atoms, 120 k-points, spin-polarised): from 40 s (bands at 76 k-points) to 52 s (bands at 85 k-points) on 16 vCPUs (AMD EPYC), summing to 2.2 min.", "Together these used 95 vCPU-minutes."]}}